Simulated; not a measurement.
{"material": "amorphous Sb₂₈Ge₂₄Se₂₅Te₂₃", "nominal_atomic_percent": {"Ge": 24.0, "Sb": 28.0, "Se": 25.0, "Te": 23.0}, "how_its_cells_were_made": "A learned potential (a NEP) cooled 6 melts of about 100 atoms (starting temperature 1200 K) at 0.7 K/ps, under 0.3 GPa, and another, PET-MAD, annealed them. VASP, in r²SCAN+rVV10 without spin, then relaxed each glass's atoms and volume at 0 K. The melts were cooled under a load, which was chosen to bring six trial glasses near their measured densities. So fast a quench leaves more disorder than a real glass has, and the composition may really crystallise or unmix.", "cell": "Number 3 of 6. One cell's values scatter about the glass's.", "atoms_in_the_cell": {"Ge": 24, "Sb": 28, "Se": 25, "Te": 23}, "structure": {"method": "A learned potential's quench, last relaxed in r²SCAN+rVV10 by our DFT code.", "cubic_cell_side_angstrom": 14.543, "positions_angstrom": {"Ge": [[0.98, 11.17, 4.45], [8.03, 4.67, 4.98], [5.35, 7.5, 5.54], [8.66, 6.49, 2.51], [10.35, 1.66, 5.37], [1.93, 2.95, 0.93], [8.68, 8.84, 3.27], [11.11, 9.6, 0.09], [10.96, 11.45, 4.91], [13.22, 7.3, 11.98], [14.29, 12.86, 2.97], [3.83, 9.69, 14.05], [13.25, 8.86, 3.0], [8.5, 12.32, 7.28], [1.1, 13.95, 10.4], [10.22, 9.13, 5.17], [0.08, 10.91, 10.74], [4.47, 12.52, 4.52], [5.07, 10.07, 10.79], [1.78, 1.55, 13.47], [6.6, 9.45, 4.52], [11.21, 0.27, 3.21], [10.13, 0.44, 14.49], [6.11, 6.92, 11.49]], "Sb": [[5.74, 1.38, 4.08], [9.24, 0.14, 11.05], [12.09, 11.59, 11.63], [1.66, 7.17, 5.85], [9.18, 8.74, 7.64], [1.35, 13.62, 14.36], [4.03, 13.12, 0.68], [3.92, 1.56, 11.89], [12.56, 7.85, 5.35], [2.53, 6.51, 9.82], [14.35, 2.65, 12.04], [9.79, 4.86, 8.67], [4.54, 12.28, 9.4], [2.21, 3.24, 5.6], [5.7, 0.84, 14.46], [4.61, 4.29, 12.59], [13.24, 11.18, 14.24], [7.49, 3.47, 12.6], [12.35, 12.45, 6.93], [7.24, 14.4, 2.13], [8.75, 10.43, 1.11], [2.28, 12.17, 11.97], [1.94, 1.89, 9.82], [3.97, 0.83, 7.92], [0.97, 5.48, 0.69], [13.07, 3.07, 2.71], [12.88, 1.82, 8.36], [7.52, 8.4, 13.93]], "Se": [[5.36, 10.89, 3.03], [3.48, 8.48, 11.73], [12.15, 14.12, 0.78], [5.91, 13.9, 5.85], [5.83, 10.82, 12.98], [6.71, 8.61, 9.85], [11.88, 7.71, 1.43], [6.77, 10.48, 6.67], [0.78, 12.24, 8.75], [10.15, 5.28, 4.02], [6.71, 5.16, 3.08], [0.74, 1.72, 2.64], [4.84, 5.08, 10.05], [10.57, 1.9, 12.7], [2.88, 11.54, 5.94], [7.91, 2.44, 5.79], [13.27, 14.17, 4.78], [12.36, 11.15, 2.92], [9.52, 13.03, 3.9], [8.96, 6.23, 0.21], [3.53, 14.22, 3.08], [4.49, 3.14, 6.85], [10.4, 10.96, 8.48], [11.11, 7.06, 8.48], [9.03, 1.7, 1.72]], "Te": [[7.15, 6.14, 6.95], [5.24, 7.81, 0.93], [4.49, 3.05, 1.38], [10.46, 0.33, 7.74], [3.67, 5.93, 4.26], [13.08, 4.13, 14.48], [1.74, 0.49, 6.27], [1.31, 9.13, 2.76], [11.96, 3.78, 10.15], [8.42, 13.3, 13.42], [14.08, 10.05, 6.46], [12.15, 3.52, 6.15], [13.22, 14.47, 11.26], [0.18, 8.84, 13.66], [14.29, 8.48, 9.76], [10.82, 8.91, 12.09], [7.32, 12.48, 9.74], [7.26, 1.99, 10.26], [1.22, 5.29, 12.08], [8.68, 5.72, 11.24], [3.75, 8.3, 7.49], [0.94, 4.94, 7.63], [14.38, 5.48, 3.38]]}}, "density": {"method": "The volume that VASP's r²SCAN+rVV10 gave after the learned potential's quench.", "known_error": "It was about 4% under the measured density in 32 chalcogenide glasses and films.", "g_per_cm3": 5.43}, "thermal_conductivity": {"method": "Calculated by the harmonic theory of Allen and Feldman, in r²SCAN+rVV10 without spin, by our plane-wave PAW DFT code. That relaxed the cell's atoms again at its volume, to 0.003 eV/Å, and found its force constants by perturbation theory, at 300 eV and Γ. They were interpolated to 4×4×4 wavevectors. The long-ranged forces of the Born charges are left out in this cell, where the filled and empty levels at that k-point, which may be a defect's, lie within 0.5 eV, and the levels there are smeared by 0.05 eV. A mode's diffusivity sums its couplings to the others by the heat flux, and we gave that sum's delta function a Gaussian's standard deviation of 0.33 meV, which is four spacings of the lower half of the modes. The modes have Bose–Einstein statistics, and the structure is frozen at every temperature. Anharmonicity, the long free paths of sound waves, any electrons' heat and a film's interfaces are left out.", "known_error": "It usually reads low, and it failed its check on changes. For about 35 chalcogenide glasses and films at room temperature, it gave a median of about 0.75 of the measured value, and 0.6 to 1.15 for eight in ten. Most bulk selenides read about 0.7, as did Ge₂Sb₂Te₅, the best-measured film, while one laboratory's films and two Te-rich glasses mostly read high. It followed the changes among bulk Ge–Ga–Se glasses, but among like tellurides it did worse than assuming none. Other temperatures are unchecked, and many such glasses soften or crystallise below 600 K.", "cautions": ["Some of these results are doubtful; see the notes after them."], "at_300_k_w_per_m_k": 0.152, "along_x_y_and_z_at_300_k_w_per_m_k": [0.134, 0.156, 0.166], "by_temperature_w_per_m_k": {"100 K": 0.141, "150 K": 0.148, "200 K": 0.15, "250 K": 0.151, "300 K": 0.152, "400 K": 0.153, "500 K": 0.153, "600 K": 0.153}, "notes_on_the_results": {"cautions": ["In this cell, some interpolated modes away from Γ are imaginary, and are left out."]}}, "run_times": ["r²SCAN+rVV10 relaxation, perturbation theory and Allen–Feldman sums in our DFT code (100 atoms): 1,141 s on 16 vCPUs (AMD EPYC)."]}